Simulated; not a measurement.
{"case": "Ga in place of Ge or Si at the interface of Ge on Si(110)", "method": "The results below are calculated by density functional theory, and not measured. Each follows the name of its functional. The learned potential PET-MAD relaxed 182 starting structures. From its lowest and displacements of the best, r²SCAN in our DFT code (PAW, 500 eV, Gaussian smearing of 0.1 eV) relaxed 20 to 0.02 eV/Å on a shifted 3×3 k-mesh, and gave the listed sites' values on 9×6. The cell keeps the clean superlattice's size. HSE06, also in our DFT code, ran on the whole cell at r²SCAN's structures. Its value is its difference from r²SCAN on 3×3, added to r²SCAN's. Taking that on 2×2 instead moves the energies and shifts that are given by up to 0.05 eV. Band edges are the bulk crystal's in the same functional, placed in the cell by the potential at its atoms. For the lower density, only each region's lowest site, and any undistorted rival of a distorted one, were relaxed again by r²SCAN in a wider cell, with spin where they had it and values on 4×4. The meshes leave a change of under about 0.03 eV between the densities unresolved. A site has spin only where a moment is given. Nothing has spin–orbit coupling.", "check_against_measurements": "Eight partition energies, of B, P and As between Si or Ge and SiGe and of Be and Zn at junctions on GaAs and InP, were compared with values worked out from measured concentrations, after scaling to the measured alloy where that differed. r²SCAN had the preferred side right in all eight and missed them by 0.05 eV (root mean square), and HSE06 by 0.07 eV, against 0.12 eV for guessing no preference. Arsenic was tested only against Ge, and the values on Si are means over two ordered alloys, of which that with 25% Ge gave P no preference. No measurement tested the segregation energies to the interface itself, the shifts, the offsets, any interstitial, any other dopant or host, or any other sort of junction.", "numerical_checks": "In 13 cases at such junctions, r²SCAN single points in VASP came within 0.02 eV of our DFT code's for one segregation energy each and any shift, and a finer k-mesh moved those by up to 0.02 eV. A longer search found no lower site for that energy. In eight more, with Li, Na, Cu, Br, Tl, Pb, Sc and Cd, r²SCAN in VASP came within 0.03 eV.", "limits": "This is one ordered interface at 0 K, with one dopant atom in each cell. It has no steps, dislocations, vacancies, clusters or second phases, which can dominate a real sample, and nothing tests whether so much of the dopant would dissolve.", "interface": "Calculated figures here are r²SCAN's, unless another method is named. The cell is a coherent (110) superlattice of 27 Å of Si and 29 Å of Ge, in the diamond structure, at r²SCAN's lattice constant of Si (a = 5.444 Å). The Ge is compressed by 4.1% in the plane. In r²SCAN the clean cell has a gap of only 0.04 eV on a k-mesh through Γ, so a small shift of the bands can move charge between the layers. The strained Ge's own valence and conduction bands overlap slightly in r²SCAN. The atoms and the period were relaxed in r²SCAN from the ideal lattice's sites. No intermixed or stepped interface was tried, and there are no dislocations.", "definitions": "The segregation energy is that of the cell with Ga on the lowest site found at the interface, less that with it on the lowest found in one side's interior, both in place of Ge or Si. It is negative where the dopant prefers the interface, which reaches from about 5.0 Å under the boundary to 4.1 Å over it. The boundary is the height at which Si, below, meets Ge. The energies in sites count from that lowest site at the interface. Every cell is neutral and has one dopant, so in an interior too the dopants form a sheet. Its carriers can pass to the other side, 1 to 2 nm away, so that reference isn't a bulk crystal's at a set Fermi level. The shift is the rise that the dopant gives to the bands of Ge against those of Si, from the electrostatic potential at each side's deep atoms, followed along its slope to the boundary. Only one of the cell's two interfaces is doped. An offset is the edge of Ge less that of Si. Ga was also tried as an interstitial, with DFT only where the potential put that near the lowest. Sites that replace different atoms are compared at the chemical potentials that the crystals Si and Ge set.", "dopant_density_in_1e14_per_cm2": 1.59, "segregation_energy_eV": {"from the interior of Si": {"r2SCAN": -0.47, "HSE06": -0.52}, "from the interior of Ge": {"r2SCAN": 0.07, "HSE06": 0.07}}, "band_offset_shift_eV": {"r2SCAN": null, "HSE06": null}, "lowest_site_at_the_interface": {"relaxed_in": "r2SCAN", "place": "the second atomic layer of Ge", "sort": "in place of Ge", "height_over_the_boundary_A": 3.0, "neighbours": "4 Ge at 2.39 to 2.40 Å", "replaces_atom": 91}, "partition_energy_eV": {"inside Ge less inside Si": {"r2SCAN": -0.54, "HSE06": -0.59}}, "band_offsets_eV": {"r2SCAN": {"clean": {"valence": 0.85, "conduction": 0.02}}, "HSE06": {"clean": {"valence": 0.9, "conduction": -0.02}}}, "at_a_lower_density_in_r2SCAN": {"dopant_density_in_1e14_per_cm2": 0.8, "segregation_energy_eV": {"from the interior of Si": -0.42, "from the interior of Ge": 0.04}, "band_offset_shift_eV": null, "neighbours_at_the_interface": "4 Ge at 2.37 to 2.40 Å"}, "sites": [{"relaxed_in": "r2SCAN", "place": "the interior of Si", "sort": "in place of Si", "height_over_the_boundary_A": -14.4, "neighbours": "4 Si at 2.38 to 2.41 Å", "replaces_atom": 37, "counts_as_the_interface": false, "energy_eV": {"r2SCAN": 0.47, "HSE06": 0.52}}, {"relaxed_in": "r2SCAN", "place": "the fifth atomic layer of Si", "sort": "in place of Si", "height_over_the_boundary_A": -8.7, "neighbours": "4 Si at 2.38 to 2.41 Å", "replaces_atom": 55, "counts_as_the_interface": false, "energy_eV": {"r2SCAN": 0.45}}, {"relaxed_in": "r2SCAN", "place": "the third atomic layer of Si", "sort": "in place of Si", "height_over_the_boundary_A": -4.8, "neighbours": "4 Si at 2.38 to 2.40 Å", "replaces_atom": 67, "counts_as_the_interface": true, "energy_eV": {"r2SCAN": 0.39}, "band_offset_shift_eV": {"r2SCAN": null}}, {"relaxed_in": "r2SCAN", "place": "the second atomic layer of Si", "sort": "in place of Si", "height_over_the_boundary_A": -2.9, "neighbours": "4 Si at 2.38 Å", "replaces_atom": 73, "counts_as_the_interface": true, "energy_eV": {"r2SCAN": 0.34}, "band_offset_shift_eV": {"r2SCAN": null}}, {"relaxed_in": "r2SCAN", "place": "the first atomic layer of Si", "sort": "in place of Si", "height_over_the_boundary_A": -1.0, "neighbours": "3 Si at 2.37 to 2.38 Å and 1 Ge at 2.41 Å", "replaces_atom": 79, "counts_as_the_interface": true, "energy_eV": {"r2SCAN": 0.23}, "band_offset_shift_eV": {"r2SCAN": null}}, {"relaxed_in": "r2SCAN", "place": "the first atomic layer of Ge", "sort": "in place of Ge", "height_over_the_boundary_A": 1.0, "neighbours": "1 Si at 2.37 Å and 3 Ge at 2.40 to 2.41 Å", "replaces_atom": 85, "counts_as_the_interface": true, "energy_eV": {"r2SCAN": 0.09, "HSE06": 0.09}, "band_offset_shift_eV": {"r2SCAN": null, "HSE06": null}}, {"relaxed_in": "r2SCAN", "place": "the second atomic layer of Ge", "sort": "in place of Ge", "height_over_the_boundary_A": 3.0, "neighbours": "4 Ge at 2.39 to 2.40 Å", "replaces_atom": 91, "counts_as_the_interface": true, "energy_eV": {"r2SCAN": 0.0, "HSE06": 0.0}, "band_offset_shift_eV": {"r2SCAN": null, "HSE06": null}}, {"relaxed_in": "r2SCAN", "place": "the interior of Ge", "sort": "in place of Ge", "height_over_the_boundary_A": 13.3, "neighbours": "4 Ge at 2.38 to 2.40 Å", "replaces_atom": 121, "counts_as_the_interface": false, "energy_eV": {"r2SCAN": -0.07, "HSE06": -0.07}}], "change_in_an_electrons_potential_energy": {"about": "In r²SCAN, with the dopant on that lowest site: the median over the other atoms in slices of 4 Å, against the deep atoms of Si.", "height_over_the_boundary_A": [-25, -21, -17, -13, -10, -6, -2, 2, 6, 10, 14, 18, 23, 27], "eV": [-0.14, -0.1, -0.05, 0.0, 0.05, 0.11, 0.18, 0.19, 0.08, -0.07, -0.15, -0.18, -0.19, -0.17]}, "why_null": ["For r²SCAN's shift, HSE06's shift, the lower density's shift and a shift in sites: the doped cell has a partly filled band or bent bands, so that the shift depends on where it's read."], "structures": {"about": "Cartesian positions in Å, both relaxed in r²SCAN. The doped one has the lowest site at the interface, and began from PET-MAD's relaxed structure. Atoms count from 1.", "cell": [[6.668, 0.0, 0.0], [0.0, 9.4299, 0.0], [0.0, 0.0, 55.6069]], "boundary_z": 26.69, "clean": ["Si -0.008 0.008 0.714", "Si 2.214 3.151 0.714", "Si 4.436 6.295 0.714", "Si 4.455 8.639 0.714", "Si 0.010 2.352 0.714", "Si 2.232 5.495 0.714", "Si 1.113 8.643 2.623", "Si 3.336 2.357 2.623", "Si 5.559 5.500 2.623", "Si 3.331 0.003 2.623", "Si 5.554 3.147 2.623", "Si 1.109 6.290 2.623", "Si 4.445 8.645 4.545", "Si -0.001 2.358 4.545", "Si 2.222 5.502 4.545", "Si -0.001 0.001 4.545", "Si 2.222 3.145 4.545", "Si 4.444 6.288 4.545", "Si 3.334 0.001 6.469", "Si 5.557 3.144 6.469", "Si 1.111 6.287 6.470", "Si 1.111 8.645 6.469", "Si 3.333 2.359 6.469", "Si 5.556 5.502 6.469", "Si -0.001 0.000 8.394", "Si 2.222 3.144 8.394", "Si 4.445 6.287 8.394", "Si 4.444 8.645 8.394", "Si -0.001 2.358 8.394", "Si 2.222 5.501 8.394", "Si 1.110 8.644 10.318", "Si 3.333 2.358 10.318", "Si 5.556 5.501 10.318", "Si 3.333 0.000 10.319", "Si 5.556 3.143 10.319", "Si 1.111 6.287 10.319", "Si 4.444 8.644 12.243", "Si -0.001 2.357 12.243", "Si 2.222 5.501 12.243", "Si 0.000 0.000 12.243", "Si 2.223 3.144 12.243", "Si 4.445 6.287 12.243", "Si 3.333 0.000 14.168", "Si 5.556 3.143 14.168", "Si 1.110 6.286 14.168", "Si 1.110 8.644 14.168", "Si 3.332 2.357 14.168", "Si 5.555 5.501 14.168", "Si -0.001 0.000 16.092", "Si 2.222 3.143 16.092", "Si 4.445 6.287 16.092", "Si 4.444 8.644 16.092", "Si -0.001 2.357 16.092", "Si 2.222 5.501 16.092", "Si 1.110 8.644 18.017", "Si 3.333 2.357 18.017", "Si 5.555 5.500 18.017", "Si 3.333 0.000 18.017", "Si 5.556 3.143 18.016", "Si 1.111 6.286 18.017", "Si 4.444 8.644 19.941", "Si -0.001 2.357 19.941", "Si 2.221 5.500 19.941", "Si -0.001 -0.001 19.941", "Si 2.222 3.143 19.941", "Si 4.444 6.286 19.941", "Si 3.334 0.000 21.865", "Si 5.556 3.143 21.866", "Si 1.110 6.287 21.866", "Si 1.111 8.644 21.865", "Si 3.334 2.357 21.865", "Si 5.556 5.500 21.865", "Si -0.004 0.001 23.787", "Si 2.219 3.144 23.787", "Si 4.442 6.288 23.787", "Si 4.447 8.641 23.787", "Si 0.001 2.354 23.787", "Si 2.224 5.498 23.788", "Si 1.119 8.637 25.697", "Si 3.342 2.350 25.696", "Si 5.565 5.492 25.696", "Si 3.324 0.006 25.696", "Si 5.546 3.148 25.696", "Si 1.101 6.293 25.696", "Ge 4.414 8.664 27.679", "Ge -0.031 2.378 27.678", "Ge 2.192 5.520 27.678", "Ge 0.029 -0.022 27.678", "Ge 2.251 3.121 27.678", "Ge 4.474 6.265 27.678", "Ge 3.356 -0.017 29.737", "Ge 5.579 3.126 29.737", "Ge 1.133 6.270 29.737", "Ge 1.086 8.660 29.737", "Ge 3.309 2.374 29.737", "Ge 5.531 5.516 29.737", "Ge 0.020 -0.015 31.788", "Ge 2.242 3.128 31.788", "Ge 4.465 6.271 31.787", "Ge 4.422 8.659 31.788", "Ge -0.024 2.372 31.788", "Ge 2.199 5.515 31.788", "Ge 1.089 8.659 33.836", "Ge 3.311 2.373 33.836", "Ge 5.534 5.515 33.836", "Ge 3.354 -0.014 33.837", "Ge 5.576 3.128 33.837", "Ge 1.131 6.272 33.836", "Ge 4.422 8.659 35.885", "Ge -0.023 2.372 35.886", "Ge 2.199 5.515 35.885", "Ge 0.019 -0.015 35.885", "Ge 2.242 3.128 35.885", "Ge 4.465 6.272 35.885", "Ge 3.354 -0.015 37.935", "Ge 5.577 3.128 37.935", "Ge 1.131 6.272 37.934", "Ge 1.089 8.659 37.934", "Ge 3.311 2.372 37.935", "Ge 5.533 5.516 37.934", "Ge 0.020 -0.015 39.984", "Ge 2.243 3.128 39.984", "Ge 4.465 6.272 39.984", "Ge 4.423 8.659 39.984", "Ge -0.023 2.372 39.984", "Ge 2.199 5.515 39.984", "Ge 1.089 8.659 42.033", "Ge 3.311 2.372 42.033", "Ge 5.534 5.515 42.033", "Ge 3.354 -0.015 42.033", "Ge 5.577 3.128 42.033", "Ge 1.131 6.272 42.033", "Ge 4.423 8.659 44.082", "Ge -0.022 2.372 44.082", "Ge 2.200 5.516 44.082", "Ge 0.021 -0.015 44.083", "Ge 2.243 3.128 44.082", "Ge 4.466 6.272 44.082", "Ge 3.355 -0.015 46.131", "Ge 5.578 3.128 46.132", "Ge 1.132 6.272 46.132", "Ge 1.090 8.659 46.132", "Ge 3.312 2.372 46.131", "Ge 5.534 5.515 46.131", "Ge 0.022 -0.014 48.181", "Ge 2.244 3.128 48.180", "Ge 4.466 6.272 48.180", "Ge 4.424 8.659 48.180", "Ge -0.021 2.373 48.180", "Ge 2.201 5.516 48.180", "Ge 1.091 8.659 50.229", "Ge 3.313 2.373 50.229", "Ge 5.535 5.516 50.229", "Ge 3.356 -0.015 50.229", "Ge 5.579 3.128 50.229", "Ge 1.133 6.271 50.229", "Ge 4.422 8.661 52.279", "Ge -0.023 2.374 52.279", "Ge 2.199 5.518 52.279", "Ge 0.024 -0.016 52.279", "Ge 2.247 3.127 52.279", "Ge 4.469 6.270 52.279", "Ge 3.365 -0.020 54.339", "Ge 5.587 3.122 54.339", "Ge 1.142 6.266 54.339", "Ge 1.082 8.665 54.339", "Ge 3.305 2.379 54.339", "Ge 5.527 5.522 54.339"], "doped": ["Si -0.006 0.003 0.709", "Si 2.217 3.147 0.709", "Si 4.440 6.290 0.709", "Si 4.459 8.633 0.709", "Si 0.014 2.347 0.709", "Si 2.236 5.490 0.709", "Si 1.118 8.638 2.616", "Si 3.341 2.351 2.616", "Si 5.564 5.495 2.616", "Si 3.335 -0.002 2.616", "Si 5.558 3.142 2.617", "Si 1.113 6.285 2.616", "Si 4.450 8.640 4.537", "Si 0.004 2.353 4.537", "Si 2.227 5.496 4.537", "Si 0.004 -0.004 4.537", "Si 2.226 3.140 4.537", "Si 4.449 6.283 4.537", "Si 3.338 -0.004 6.460", "Si 5.561 3.139 6.460", "Si 1.115 6.283 6.460", "Si 1.116 8.640 6.460", "Si 3.338 2.353 6.460", "Si 5.561 5.497 6.460", "Si 0.004 -0.004 8.383", "Si 2.227 3.139 8.383", "Si 4.449 6.282 8.383", "Si 4.450 8.640 8.383", "Si 0.004 2.353 8.383", "Si 2.227 5.496 8.383", "Si 1.115 8.640 10.306", "Si 3.338 2.353 10.307", "Si 5.561 5.496 10.307", "Si 3.338 -0.004 10.305", "Si 5.561 3.139 10.307", "Si 1.115 6.282 10.307", "Si 4.450 8.640 12.228", "Si 0.004 2.353 12.230", "Si 2.227 5.496 12.230", "Si 0.004 -0.004 12.229", "Si 2.227 3.139 12.230", "Si 4.449 6.282 12.230", "Si 3.338 -0.004 14.151", "Si 5.561 3.139 14.153", "Si 1.115 6.282 14.153", "Si 1.115 8.639 14.152", "Si 3.338 2.353 14.153", "Si 5.560 5.496 14.153", "Si 0.004 -0.004 16.075", "Si 2.227 3.139 16.077", "Si 4.449 6.282 16.076", "Si 4.450 8.639 16.073", "Si 0.004 2.353 16.077", "Si 2.226 5.496 16.077", "Si 1.116 8.640 17.998", "Si 3.338 2.353 18.001", "Si 5.561 5.496 18.000", "Si 3.338 -0.004 17.995", "Si 5.561 3.139 18.001", "Si 1.115 6.283 18.000", "Si 4.450 8.640 19.916", "Si 0.004 2.353 19.925", "Si 2.227 5.496 19.924", "Si 0.005 -0.005 19.921", "Si 2.227 3.139 19.925", "Si 4.449 6.282 19.923", "Si 3.339 -0.004 21.837", "Si 5.560 3.140 21.848", "Si 1.115 6.282 21.848", "Si 1.117 8.639 21.843", "Si 3.338 2.353 21.849", "Si 5.561 5.496 21.848", "Si 0.001 -0.004 23.763", "Si 2.224 3.140 23.772", "Si 4.446 6.285 23.768", "Si 4.452 8.639 23.754", "Si 0.007 2.348 23.768", "Si 2.230 5.494 23.770", "Si 1.130 8.642 25.672", "Si 3.344 2.343 25.682", "Si 5.573 5.482 25.674", "Si 3.337 -0.005 25.663", "Si 5.550 3.140 25.678", "Si 1.104 6.298 25.674", "Ge 4.389 8.679 27.663", "Ge -0.029 2.366 27.662", "Ge 2.193 5.533 27.660", "Ge 0.016 -0.048 27.654", "Ge 2.258 3.127 27.670", "Ge 4.486 6.275 27.647", "Ga 3.370 -0.040 29.719", "Ge 5.571 3.118 29.720", "Ge 1.135 6.285 29.721", "Ge 1.086 8.689 29.720", "Ge 3.295 2.352 29.720", "Ge 5.524 5.524 29.720", "Ge 0.005 -0.045 31.778", "Ge 2.250 3.129 31.763", "Ge 4.477 6.279 31.786", "Ge 4.390 8.675 31.775", "Ge -0.023 2.360 31.771", "Ge 2.199 5.527 31.775", "Ge 1.095 8.668 33.830", "Ge 3.308 2.364 33.820", "Ge 5.538 5.503 33.828", "Ge 3.371 -0.032 33.843", "Ge 5.580 3.113 33.825", "Ge 1.133 6.275 33.829", "Ge 4.425 8.657 35.898", "Ge -0.021 2.366 35.880", "Ge 2.201 5.513 35.877", "Ge 0.026 -0.025 35.885", "Ge 2.247 3.121 35.874", "Ge 4.470 6.265 35.878", "Ge 3.360 -0.022 37.944", "Ge 5.581 3.121 37.931", "Ge 1.136 6.265 37.930", "Ge 1.093 8.656 37.936", "Ge 3.312 2.369 37.929", "Ge 5.536 5.512 37.930", "Ge 0.025 -0.022 39.986", "Ge 2.247 3.122 39.981", "Ge 4.470 6.265 39.982", "Ge 4.427 8.655 39.992", "Ge -0.020 2.368 39.982", "Ge 2.203 5.512 39.982", "Ge 1.093 8.655 42.035", "Ge 3.314 2.369 42.032", "Ge 5.537 5.511 42.032", "Ge 3.359 -0.020 42.039", "Ge 5.581 3.122 42.032", "Ge 1.136 6.266 42.032", "Ge 4.427 8.654 44.087", "Ge -0.019 2.368 44.082", "Ge 2.203 5.511 44.082", "Ge 0.025 -0.020 44.084", "Ge 2.247 3.123 44.082", "Ge 4.470 6.266 44.082", "Ge 3.359 -0.020 46.134", "Ge 5.581 3.123 46.131", "Ge 1.136 6.266 46.131", "Ge 1.093 8.655 46.133", "Ge 3.315 2.368 46.131", "Ge 5.538 5.511 46.131", "Ge 0.024 -0.020 48.181", "Ge 2.247 3.123 48.180", "Ge 4.470 6.266 48.180", "Ge 4.427 8.654 48.182", "Ge -0.019 2.368 48.180", "Ge 2.204 5.511 48.180", "Ge 1.093 8.654 50.229", "Ge 3.315 2.368 50.228", "Ge 5.538 5.511 50.228", "Ge 3.358 -0.020 50.229", "Ge 5.581 3.123 50.228", "Ge 1.136 6.266 50.228", "Ge 4.425 8.656 52.278", "Ge -0.020 2.370 52.278", "Ge 2.202 5.513 52.277", "Ge 0.027 -0.021 52.278", "Ge 2.250 3.122 52.277", "Ge 4.472 6.266 52.278", "Ge 3.367 -0.025 54.336", "Ge 5.590 3.118 54.335", "Ge 1.144 6.262 54.335", "Ge 1.085 8.661 54.336", "Ge 3.308 2.374 54.335", "Ge 5.531 5.517 54.335"]}, "run_times": ["r²SCAN relaxation in our DFT code, 21 runs (168 atoms): 146 to 457 s each on 16 vCPUs (AMD EPYC).", "search of the dopant's sites with the learned potential PET-MAD (168 atoms): 335 s on 16 vCPUs (Intel Xeon).", "r²SCAN single point in our DFT code, 20 runs (2 to 168 atoms): 4 to 365 s each on 16 vCPUs (AMD EPYC).", "r²SCAN single point in our DFT code, 13 runs (168 to 336 atoms): 218 to 683 s each on 32 vCPUs (AMD EPYC).", "HSE06 single point in our DFT code, 5 runs (168 atoms): 132 to 279 s each on 60 vCPUs (AMD EPYC, Intel Xeon).", "HSE06 single point in our DFT code, 2 runs (2 atoms): 7 to 10 s each on 16 vCPUs (AMD EPYC).", "HSE06 single point in our DFT code, 5 runs (168 atoms): 87 to 123 s each on 32 vCPUs (AMD EPYC).", "r²SCAN relaxation in our DFT code, 4 runs (336 atoms): 156 to 311 s each on 32 vCPUs (AMD EPYC).", "r²SCAN band edges of a bulk crystal in our DFT code, 4 runs (2 atoms): 4 to 11 s each on 16 vCPUs (AMD EPYC).", "HSE06 band edges of a bulk crystal in our DFT code, 2 runs (2 atoms): 6 to 9 s each on 16 vCPUs (AMD EPYC)."]}